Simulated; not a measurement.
{"formula": "Li2(NH3BH3)(BH4)2", "space_group": "Pnma", "property": "spin–orbit splittings at the band edges", "method": {"name": "r²SCAN with spin–orbit coupling", "program": "dft", "known_error": "In our tests on 11 semiconductors with no atom heavier than tellurium, r²SCAN's split-off energies were typically 5% under the measured ones (in Carrier and Wei, arXiv:cond-mat/0403409), while its gaps are usually too narrow, and its spin splittings have had only one test against measurement (Sakano et al., arXiv:1205.3005)."}, "notes": ["The bands, and so the gap, were made self-consistent with spin–orbit coupling, with no atom moved.", "The crystal has an inversion, which with time reversal keeps every level twofold, so no band's spins are split.", "Coordinates of k are in the reciprocal axes of the conventional cell.", "The remaining notes are on the crystal's structure and ground state.", "The gap in r²SCAN is typically 20 to 30% too narrow, by our tests."], "values": {"r²SCAN_gap_without_the_coupling_eV": 7.01, "r²SCAN_gap_with_the_coupling_eV": 7.01, "valence_top_at": "near k = (0, 0, 0.21)", "conduction_bottom_at": "near k = (0, 0.04, 0.29)", "valence_spin_splitting_meV": 0, "valence_spin_splitting_coefficient_α_eV_Å": 0, "conduction_spin_splitting_meV": 0, "conduction_spin_splitting_coefficient_α_eV_Å": 0}, "structure": {"cell": {"a": 8.092, "b": 12.308, "c": 6.314}, "sites": [["Li", "8d", 0.169, 0.0775, 0.0231], ["B", "4c", 0.2176, 0.25, 0.8027], ["B", "8d", 0.094, 0.5723, 0.7749], ["N", "4c", 0.1441, 0.25, 0.5698], ["H", "4c", 0.1037, 0.25, 0.93], ["H", "4c", 0.2364, 0.25, 0.4599], ["H", "8d", 0.0477, 0.069, 0.2892], ["H", "8d", 0.0724, 0.1838, 0.5381], ["H", "8d", 0.0991, 0.5807, 0.9678], ["H", "8d", 0.1624, 0.0115, 0.7186], ["H", "8d", 0.1626, 0.6515, 0.701], ["H", "8d", 0.1961, 0.6701, 0.3214]], "relaxed_in": "r²SCAN", "starting_structure": "a calculated one from the Open Quantum Materials Database"}, "ground_state": {"method": "r²SCAN", "program": "dft", "energy_above_hull_meV_per_atom": 18, "magnetic_order": "none"}, "notes_on_the_results": {"notes": ["Without the coupling, neither edge is a threefold level that lies clear of the other bands, so no split-off energy is given."]}, "run_times": {"this_property": ["r²SCAN+SOC single point with band energies (80 atoms, 18 k-points, with a search for the band edges over many further k-points): 19 s on 16 vCPUs (AMD EPYC)."]}}